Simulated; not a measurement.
{"reaction": "Zr(nPr)Cl3 → ZrCl3 + nPr", "what": "Loss of nPr from trichloro(propyl)zirconium as a radical, in the gas", "ligands": {"nPr": "propyl"}, "about": "Each species is calculated as one uncharged molecule in vacuum, in its lowest form found, whatever its form in a real solid, liquid or vapour. Molecules are chosen to fill series, and some have never been made.", "series": ["Loss of nPr from M(nPr)Cl3 as a radical, in the gas", "Loss of X from ZrCl3X as a radical, in the gas", "Loss of nPr from Zr(nPr)Z3 as a radical, in the gas"], "method": {"program": "The DFT code, in Gaussian basis sets, with all electrons and scalar relativity (X2C).", "structures": "Shapes, conformers and spins were searched with the learned potential OrbMol-v2. The lowest few of each spin were then relaxed in PBE0-D3(BJ), which also gave the harmonic vibrations. That used x2c-TZVPPall on C and H, and the energies' basis on other atoms.", "energies": "Single points on those structures, each with a search for lower electronic states, in x2c-TZVPPall (quadruple zeta from K on) with added diffuse functions, and with no counterpoise correction. Open shells are unrestricted, and so is a singlet where that lowers it. Each species has the spin that is lowest in ωB97M-V, which is the main method. ωB97M(2) is a double hybrid. Its second-order term can fail badly for a partly filled d shell, above all in the first row.", "CCSD(T)": "On restricted Hartree–Fock orbitals, in x2c-TZVPPall, plus MP2's change on going to x2c-QZVPPall with added diffuse functions. Hf to Hg instead have cc-pwCVTZ-PP and cc-pwCVQZ-PP, with core potentials. The valence is correlated, with any shells just under it, and the rest is frozen. It isn't extrapolated to a complete basis.", "thermal_terms": "An ideal gas at 1 bar, of rigid rotors with PBE0-D3(BJ)'s unscaled harmonic vibrations. The entropy of modes under about 100 cm⁻¹ is damped by Grimme's formula. Only one conformer counts, so entropies and free energies of floppy molecules are rough. All the methods share these terms, and the spin–orbit shift.", "charges_and_bond_orders": "Intrinsic charges and spin populations come from the DFT code's own form of intrinsic atomic orbitals, and bond orders are Wiberg–Mayer indices in similar orbitals.", "spin_orbit_coupling": "Its shift is that of self-consistent two-component PBE0, in a triple-zeta basis with spin–orbit core potentials on heavy atoms. A light degenerate radical has its first-order lowering instead, and a free F, Cl or Br atom has its hydride's shift plus that lowering (an atom's from the DFT code's built-in PBE atom)."}, "check_against_measurements": "This reaction counts as unchecked, as the check had too few cases like it. On 30 measured transition metals' bond enthalpies (nearly all to F, Cl or methyl, and none of them to Zr or Hf), ωB97M-V is off by a mean of 18 kJ/mol (4.8%), and passes the marks that were set beforehand.", "check_of_the_search": "Of 139 random reactions that were searched again, with 2.5 times the effort and other random starts, 0 of 263 species and 2 of 32 saddles came out over 4 kJ/mol lower. The largest fall in a barrier was 41 kJ/mol (13%). The reaction enthalpies moved by a mean of 0.1 kJ/mol (0.04%). That leaves out 1 whose repeat hadn't ended.", "products_less_reactants": {"enthalpy_at_298_K_kJ_per_mol": {"ωB97M-V": 278.7, "PBE0-D3(BJ)": 272.4, "r²SCAN-D4": 262.8, "ωB97M(2)": 281.4, "CCSD(T)": 281.3}, "agreement": "The 5 values agree on its sign. They span 19 kJ/mol, or 7% of ωB97M-V's.", "its_parts_kJ_per_mol": {"ωB97M-V electronic energy": 287.6, "spin–orbit shift": -0.1, "PBE0-D3(BJ) zero-point energy": -10.7, "heating to 298 K": 2.0}, "PBE0-D3(BJ)_entropy_at_298_K_J_per_mol_K": 179, "ωB97M-V_Gibbs_energy_at_1_bar_kJ_per_mol": {"298 K": 225, "500 K": 188, "700 K": 151}, "D3(BJ)_dispersion's_part_of_PBE0's_value_kJ_per_mol": 17.5}, "the_broken_bond_in_PBE0-D3(BJ)": {"ligand": "nPr", "distances_Å": {"Zr–C": 2.159}, "bond_order": 0.9, "relaxed_force_constant_N_per_m": 218, "ligand's_intrinsic_charge_e": -0.21, "ligand's_Bader_charge_e": -0.4, "electronic_energy_to_part_the_unrelaxed_fragments_kJ_per_mol": 329, "their_relaxation_afterwards_kJ_per_mol": {"the rest": -17, "the ligand": -31}}, "ceilings_on_the_rate": {"method": "A rough ceiling, as no path was searched: the equilibrium constant, times the rate at which the two products would rejoin if every collision of hard spheres 5 Å across did so, and at most kT/h. A barrier to rejoining, a change of spin or the need to line up makes the real rate lower, perhaps by powers of ten. It's the forward rate alone, in the high-pressure limit, so a small molecule at a reactor's pressure can be far slower, and a surface far faster. The rates aren't checked against measurements, and an error of 10 kJ/mol changes one 8-fold at 300 °C. The methods share their entropies, whose error can be tenfold too, and isn't in the spread.", "200 °C": {"log10_of_the_rate_per_s": {"ωB97M-V": -11.5, "PBE0-D3(BJ)": -10.8, "r²SCAN-D4": -9.7, "ωB97M(2)": -11.8, "CCSD(T)": -11.8}, "spread_across_methods_in_powers_of_ten": 2.0, "in_ωB97M-V": {"set_by": "the products' parting", "ΔH_kJ_per_mol": 277, "log10_of_the_prefactor_of_exp(−ΔH/RT)_per_s": 19.1}}, "300 °C": {"log10_of_the_rate_per_s": {"ωB97M-V": -6.1, "PBE0-D3(BJ)": -5.6, "r²SCAN-D4": -4.7, "ωB97M(2)": -6.4, "CCSD(T)": -6.4}, "spread_across_methods_in_powers_of_ten": 1.7, "in_ωB97M-V": {"set_by": "the products' parting", "ΔH_kJ_per_mol": 276, "log10_of_the_prefactor_of_exp(−ΔH/RT)_per_s": 19.0}}, "400 °C": {"log10_of_the_rate_per_s": {"ωB97M-V": -2.4, "PBE0-D3(BJ)": -1.9, "r²SCAN-D4": -1.2, "ωB97M(2)": -2.6, "CCSD(T)": -2.6}, "spread_across_methods_in_powers_of_ten": 1.4, "in_ωB97M-V": {"set_by": "the products' parting", "ΔH_kJ_per_mol": 275, "log10_of_the_prefactor_of_exp(−ΔH/RT)_per_s": 18.9}}}, "species": [{"species": "Zr(nPr)Cl3", "name": "trichloro(propyl)zirconium", "formula": "C3H7Cl3Zr", "spin": "singlet", "starts_relaxed": {"by the learned potential": 24, "by DFT, until clearly higher": 3}, "in_PBE0-D3(BJ)": {"bonds_to_the_centre": [{"ligand": "nPr", "count": 1, "distances_Å": {"Zr–C": 2.159}, "bond_order": 0.9, "relaxed_force_constant_N_per_m": 218, "ligand's_intrinsic_charge_e": -0.21}, {"ligand": "Cl", "count": 2, "distances_Å": {"Zr–Cl": 2.344}, "bond_order": 0.99, "relaxed_force_constant_N_per_m": 222, "ligand's_intrinsic_charge_e": -0.36}, {"ligand": "Cl", "count": 1, "distances_Å": {"Zr–Cl": 2.332}, "bond_order": 1.04, "relaxed_force_constant_N_per_m": 233, "ligand's_intrinsic_charge_e": -0.34}], "angles_degrees": {"C–Zr–Cl": [105, 107], "Cl–Zr–Cl": [109, 110, 118]}, "centre's_charge_e": {"intrinsic": 1.28, "Bader": 2.29}, "dipole_moment_D": 2.93, "highest_filled_level_eV": -7.8, "orbital_gap_eV": 5.61, "zero_point_energy_kJ_per_mol": 251.0, "entropy_at_298_K_J_per_mol_K": 450, "strongest_harmonic_infrared_bands_[cm⁻¹,km/mol]": [[385, 64], [406, 120], [469, 56], [553, 42], [2774, 73]], "atoms_Å": "Zr 0.000 0.000 0.000; C 1.771 -2.043 -2.720; C 0.718 -2.046 -1.626; C 1.262 -1.736 -0.232; H 2.511 -2.822 -2.531; H 1.330 -2.218 -3.702; H 2.291 -1.083 -2.751; H -0.065 -1.311 -1.947; H 0.159 -2.984 -1.612; H 1.089 -2.528 0.497; H 2.325 -1.482 -0.240; Cl -2.221 -0.749 -0.017; Cl 0.658 1.534 -1.649; Cl 0.514 0.853 2.109"}}, {"species": "ZrCl3", "name": "zirconium trichloride", "formula": "Cl3Zr", "spin": "doublet", "⟨S²⟩_in_ωB97M-V": 0.751, "starts_relaxed": {"by the learned potential": 16, "by DFT, until clearly higher": 5}, "in_PBE0-D3(BJ)": {"bonds_to_the_centre": [{"ligand": "Cl", "count": 3, "distances_Å": {"Zr–Cl": 2.327}, "bond_order": 1.03, "relaxed_force_constant_N_per_m": 235, "ligand's_intrinsic_charge_e": -0.36}], "angles_degrees": {"Cl–Zr–Cl": [120]}, "centre's_charge_e": {"intrinsic": 1.07, "Bader": 1.92}, "centre's_intrinsic_spin_population": 1.05, "dipole_moment_D": 0.0, "highest_filled_level_eV": -6.25, "orbital_gap_eV": 3.61, "zero_point_energy_kJ_per_mol": 8.6, "entropy_at_298_K_J_per_mol_K": 342, "strongest_harmonic_infrared_bands_[cm⁻¹,km/mol]": [[423, 245]], "atoms_Å": "Zr 0.000 0.000 0.000; Cl 0.529 -2.262 0.126; Cl -2.108 0.664 -0.728; Cl 1.581 1.598 0.600"}}, {"species": "nPr", "name": "propyl radical", "formula": "C3H7", "smiles": "[CH2]CC", "spin": "doublet", "⟨S²⟩_in_ωB97M-V": 0.753}], "run_times": ["search over shapes, conformers and spins, with the learned potential OrbMol-v2, 3 runs (4 to 14 atoms): 11 to 89 s each on 4 vCPUs (AMD EPYC).", "PBE0-D3(BJ) relaxations and vibrations, in the DFT code (14 atoms): 269 s on 8 vCPUs (AMD EPYC).", "single points in four functionals, with PBE0's charges and bond orders, in the DFT code (14 atoms): 96 s on 8 vCPUs (AMD EPYC).", "PBE0-D3(BJ) relaxations and vibrations, in the DFT code, 2 runs (4 to 10 atoms): 15 to 356 s each on 4 vCPUs (AMD EPYC).", "single points in four functionals, with PBE0's charges and bond orders, in the DFT code, 2 runs (4 to 10 atoms): 35 to 59 s each on 4 vCPUs (AMD EPYC).", "PBE0 single points without and with spin–orbit coupling, in the DFT code, 3 runs (4 to 14 atoms): 13 to 27 s each on 4 vCPUs (AMD EPYC).", "CCSD(T) in a triple-zeta basis, and MP2 in a quadruple-zeta one, in the DFT code (14 atoms): 214 s on 16 vCPUs (AMD EPYC).", "CCSD(T) in a triple-zeta basis, and MP2 in a quadruple-zeta one, in the DFT code, 2 runs (4 to 10 atoms): 22 to 82 s each on 8 vCPUs (AMD EPYC).", "PBE0-D3(BJ) single points of the two unrelaxed fragments, in the DFT code (4 atoms): 11 s on 4 vCPUs (AMD EPYC)."]}